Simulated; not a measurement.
{"formula": "Ni2Zn", "space_group": "P2/m", "property": "plasma frequency and Fermi velocity", "method": {"name": "r²SCAN", "program": "The DFT code and BoltzTraP2 26.3.1", "known_error": "In our tests on 28 metals, its plasma frequencies missed the measured ones by 13% in the median and were mostly too high, most of all in the magnets Fe and FeSn, at 1.7 and 2.6 times the measured."}, "notes": ["BoltzTraP2 interpolated the bands from 826 irreducible k-points. The sums over the Fermi surface are at 300 K, without spin–orbit coupling. The plasma frequency is Drude's, unscreened. All electrons are taken to have one mean free path λ, which isn't calculated. Correlations that make electrons heavier are left out.", "These are the figures of the magnetic order that is given, and can change much with that order.", "The remaining notes are on the crystal's structure and ground state.", "r²SCAN can give a metal moments that are too large, or that the real one lacks, and can choose the wrong order."], "caution": "The crystal's structure or ground state is in some doubt; see the notes after the results.", "structure": {"cell": {"a": 4.237, "b": 2.577, "c": 6.173, "beta": 94.77}, "sites": [["Ni", "1a", 0, 0, 0], ["Ni", "1e", 0.5, 0.5, 0], ["Ni", "2m", 0.3177, 0, 0.6712], ["Zn", "2n", 0.1845, 0.5, 0.3305]], "relaxed_in": "r²SCAN", "starting_structure": "a calculated one from the Alexandria database"}, "values": {"plasma_frequency_eV": 5.07, "rms_fermi_velocity_1e5_m_per_s": 3.79, "resistivity_times_mean_free_path_1e-16_ohm_m2": 8.82, "lowest_plasma_frequency_eV": 4.54, "highest_plasma_frequency_eV": 5.41, "resistivity_times_mean_free_path_along_best_axis_1e-16_ohm_m2": 7.2, "resistivity_times_mean_free_path_along_worst_axis_1e-16_ohm_m2": 10.8, "spin_polarisation_of_current_percent": 35}, "ground_state": {"method": "r²SCAN", "program": "dft", "energy_above_hull_meV_per_atom": 31, "magnetic_order": "ferromagnetic", "kind_of_order_is_decided_in_this_method": false}, "notes_on_the_results": {"notes": ["The plasma frequency is 5.41 eV along b, 5.22 at 26° from the normal to the bc plane and 4.54 at 7° from [10−1], with a root mean square of 5.07.", "The resistivity times λ is 7.20 × 10⁻¹⁶ Ω m² along b, 9.19 at 2° from the normal to the bc plane and 10.8 at 2° from c, with a harmonic mean of 8.82.", "The mean plasma frequency is 4.16 eV for the majority spin and 2.90 eV for the minority spin, which add in squares. In these sums the two spins have 0.16 and 0.61 states per eV and atom, with root-mean-square velocities of 6.79 and 2.44 × 10⁵ m/s. With one relaxation time, the current's spin polarisation is 35%, in favour of the majority spin.", "The remaining notes are on the crystal's structure and ground state.", "The magnetic order is undecided, since the lowest states are too close to rank with confidence."]}, "run_times": {"this_property": ["r²SCAN single point with band energies, 4 runs (6 atoms, 1,296 k-points, spin-polarised): from 28 s (bands at 320 k-points) to 40 s (bands at 413 k-points) on 16 vCPUs (Intel Xeon), summing to 2.2 min.", "BoltzTraP2, band interpolation and Boltzmann transport, 2 runs (6 atoms, 15 bands): 23 s (303 irreducible k-points) and 23 s (826 irreducible k-points) on 4 vCPUs (AMD EPYC).", "Together these used 38 vCPU-minutes."]}}